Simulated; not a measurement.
{"formula": "LaOsRhB2", "space_group": "F222", "property": "electric field gradients and quadrupole couplings", "method": {"name": "r²SCAN", "program": "dft", "known_error": "These runs use's own PAW data, which differ from the ground state's."}, "notes": ["The gradients are for atoms at rest. Vzz is the tensor's principal value of largest size. A coupling is the size of eQVzz/h, for the isotope's tabulated quadrupole moment Q (Stone, IAEA, INDC(NDS)-0833, 2021). A site's number counts its element's sites in the structure's order.", "Spin–orbit coupling is left out, which can move the gradients at and beside Os. In our tests it moved some heavy elements' by next to nothing, and Bi's in Bi₂Se₃ by over half.", "We haven't compared a gradient at Os with measurement, so the known error doesn't cover it."], "values": {"sites": {"La1": {"Vzz_1e21_V_per_m2": -6.83, "asymmetry": 0.34, "isotope": "139La", "quadrupole_coupling_size_MHz": 34.0, "highest_NQR_line_MHz": 7.21}, "La2": {"Vzz_1e21_V_per_m2": 9.64, "asymmetry": 0.35, "isotope": "139La", "quadrupole_coupling_size_MHz": 48.0, "highest_NQR_line_MHz": 10.2}, "Os": {"Vzz_1e21_V_per_m2": 35.2, "asymmetry": 0.12, "Vzz_axis": "at 69° to its shortest bond (to B)", "isotope": "189Os", "quadrupole_coupling_size_MHz": 731, "highest_NQR_line_MHz": 366}, "Rh": {"Vzz_1e21_V_per_m2": 11.8, "asymmetry": 0.27}, "B1": {"Vzz_1e21_V_per_m2": 0.94, "asymmetry": 0.69, "isotope": "11B", "quadrupole_coupling_size_MHz": 0.92, "highest_NQR_line_MHz": 0.495}, "B2": {"Vzz_1e21_V_per_m2": -1.56, "asymmetry": 0.52, "isotope": "11B", "quadrupole_coupling_size_MHz": 1.53, "highest_NQR_line_MHz": 0.801}}}, "structure": {"cell": {"a": 6.344, "b": 9.274, "c": 10.413}, "sites": [["La", "4a", 0, 0, 0], ["La", "4c", 0.25, 0.25, 0.25], ["Os", "8g", 0, 0, 0.3647], ["Rh", "8h", 0.25, 0.25, 0.617], ["B", "8f", 0, 0.3307, 0], ["B", "8i", 0.25, 0.5643, 0.25]], "relaxed_in": "r²SCAN", "starting_structure": "a calculated one from the Open Quantum Materials Database"}, "ground_state": {"method": "r²SCAN", "program": "dft", "energy_above_hull_meV_per_atom": 0, "magnetic_order": "none"}, "notes_on_the_results": {"notes": ["Among the atoms of Os, Vzz lies along 2 different directions.", "By Löwdin's projections in the DFT code, Os's d orbitals hold 6.92 electrons, and dxy + dx²−y² − (dxz + dyz)/2 − dz² is −0.28, with z along the axis of Vzz. These counts move charge from anions to cations, so they compare only between sites with like neighbours, and to about 0.03 electron. A positive imbalance makes Vzz more positive, but uneven p orbitals, which aren't counted, often outweigh it.", "At La1, La2, Rh, B1 and B2, a coarser mesh of k-points may change the gradient by up to a quarter, or by 0.04 × 10²¹ V/m² where it is small."]}, "run_times": {"this_property": ["r²SCAN single point with electric field gradients (10 atoms, 2,880 k-points): 2.5 min on 4 vCPUs (Intel Xeon).", "r²SCAN single point with electric field gradients on a coarser k-mesh as a check (10 atoms, 1,215 k-points): 67 s on 4 vCPUs (Intel Xeon).", "r²SCAN single point (10 atoms, 576 k-points): 45 s on 4 vCPUs (Intel Xeon).", "Together these used 18 vCPU-minutes."]}}